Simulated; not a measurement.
{"formula": "MgRhCuAu", "space_group": "F-43m", "property": "orbital make-up of the electronic states", "method": {"name": "r²SCAN, with Löwdin's projections of the states", "program": "our DFT code", "known_error": "In our tests on 61 crystals, our DFT code and VASP agreed within 0.05 eV on a centre and 1 point on a share nine times in ten, but another choice of orbitals often changes a share by 10 to 60% of itself, and typically moves a centre by 0.1 eV, or by 0.3 for an early metal's d and 0.7 for a metal's p."}, "notes": ["Our DFT code projects the states on free atoms' orbitals, made orthogonal by Löwdin's method, and our own script averages over energy, so counts and shares are approximate.", "A shell's centre is the mean energy of the middle 80% of its filled states, over all its element's atoms, and its marks are the means around their 10% and 90% points. Its count includes its share of the bonds, so a formally empty shell has one too.", "Energies are from the Fermi level, and states are counted down to −12 eV. A shell may have gaps between its marks, so its centre is a mean and needn't be a level. Weight in a distant band can pull a mark far out, and the centre too.", "Densities of states are of both spins, and are converged to about 5%, except beside narrow peaks and in dips. Those at the Fermi level are averaged over about 0.1 eV, so beside a steep edge they take in its tail.", "These states are calculated without spin–orbit coupling, which would split Au 5d."], "caution": "Some of these results are doubtful; see the notes after them.", "structure": {"cell": {"a": 6.141}, "sites": [["Mg", "4a", 0, 0, 0], ["Rh", "4c", 0.25, 0.25, 0.25], ["Cu", "4b", 0.5, 0.5, 0.5], ["Au", "4d", 0.75, 0.75, 0.75]], "relaxed_in": "r²SCAN", "starting_structure": "a calculated one from the Alexandria database"}, "values": {"filled_shells": {"Rh 4d": {"electrons_per_atom": 8.8, "centre_eV": -1.8, "lower_mark_eV": -4.2, "upper_mark_eV": -0.6}, "Cu 3d": {"electrons_per_atom": 9.8, "centre_eV": -2.32, "lower_mark_eV": -3.9, "upper_mark_eV": -1.0}, "Au 5d": {"electrons_per_atom": 9.8, "centre_eV": -5.1, "lower_mark_eV": -5.9, "upper_mark_eV": -2.8}}, "states_at_the_fermi_level_per_eV_per_atom": 0.22, "mean_states_per_eV_per_atom_in_ranges_from_the_fermi_level": {"−1.5 to 0 eV": 0.95, "−0.3 to 0 eV": 0.28, "0 to 0.3 eV": 0.2, "0 to 1.5 eV": 0.31}, "shares_at_the_fermi_level_percent": {"Rh 4d": 36, "Cu 3d": 14, "Au 5d": 3, "the rest": 47}, "states_at_the_fermi_level_per_eV_per_atom_of_its_element": {"Rh 4d": 0.33, "Cu 3d": 0.12, "Au 5d": 0.025}}, "ground_state": {"method": "r²SCAN", "program": "our DFT code", "energy_above_hull_meV_per_atom": 40, "magnetic_order": "none"}, "notes_on_the_results": {"notes": ["Within 1.5 eV of the Fermi level the density of states, per eV and atom and averaged over about 0.1 eV, is highest (3.41) at −0.85 eV. It stays above half of that from −0.97 to −0.68 eV. Within 1.5 eV of the Fermi level it is lowest (0.18) at −1.10 eV.", "The rest of the states lies in shells that aren't named, such as most elements' outer s, or in no orbital, as between the atoms. At the Fermi level it is so large that the named shells are a poor description. Most metals' empty p shells aren't projected on, so their neighbours' counts and shares take in part of that weight."]}, "run_times": {"this_property": ["Our DFT code, r²SCAN single point with density of states (4 atoms, 10×10×10 k-mesh, 19×19×19 k-mesh for the density of states): 22 s on 4 vCPUs (AMD EPYC)."]}}